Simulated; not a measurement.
{"formula": "BaAg5Ga2", "space_group": "Immm", "property": "plasma frequency and Fermi velocity", "method": {"name": "r²SCAN", "program": "The DFT code and BoltzTraP2 26.3.1", "known_error": "In our tests on 28 metals, its plasma frequencies missed the measured ones by 13% in the median and were mostly too high, most of all in the magnets Fe and FeSn, at 1.7 and 2.6 times the measured."}, "notes": ["BoltzTraP2 interpolated the bands from 1408 irreducible k-points. The sums over the Fermi surface are at 300 K, without spin–orbit coupling. The plasma frequency is Drude's, unscreened. All electrons are taken to have one mean free path λ, which isn't calculated. Correlations that make electrons heavier are left out."], "values": {"plasma_frequency_eV": 5.09, "rms_fermi_velocity_1e5_m_per_s": 7.34, "resistivity_times_mean_free_path_1e-16_ohm_m2": 14.6, "lowest_plasma_frequency_eV": 3.83, "highest_plasma_frequency_eV": 5.71, "resistivity_times_mean_free_path_along_best_axis_1e-16_ohm_m2": 11.4, "resistivity_times_mean_free_path_along_worst_axis_1e-16_ohm_m2": 23.3}, "structure": {"cell": {"a": 4.338, "b": 7.543, "c": 10.48}, "sites": [["Ba", "2a", 0, 0, 0], ["Ag", "2d", 0.5, 0, 0.5], ["Ag", "8l", 0, 0.1842, 0.3528], ["Ga", "4j", 0.5, 0, 0.2514]], "relaxed_in": "r²SCAN", "starting_structure": "a calculated one from the Alexandria database"}, "ground_state": {"method": "r²SCAN", "program": "dft", "energy_above_hull_meV_per_atom": 77, "magnetic_order": "none"}, "notes_on_the_results": {"notes": ["The plasma frequency is 5.71 eV along a, 5.53 along b and 3.83 along c, with a root mean square of 5.09. On their own k-mesh, these sums have 0.39 states per eV and atom at the Fermi level.", "The resistivity times λ is 11.4 × 10⁻¹⁶ Ω m² along a, 13.4 along b and 23.3 along c, with a harmonic mean of 14.6."]}, "run_times": {"this_property": ["r²SCAN single point with band energies (8 atoms, 288 k-points, bands at 78 k-points): 23 s on 4 vCPUs (AMD EPYC).", "r²SCAN single point with band energies, 7 runs (8 atoms, 288 k-points): from 21 s (bands at 200 k-points) to 48 s (bands at 704 k-points) on 16 vCPUs (Intel Xeon), summing to 4.0 min.", "BoltzTraP2, band interpolation and Boltzmann transport, 4 runs (8 atoms, 5 bands): from 8 s (78 irreducible k-points) to 16 s (1,408 irreducible k-points) on 4 vCPUs (Intel Xeon), summing to 42 s.", "Together these used 68 vCPU-minutes."]}}